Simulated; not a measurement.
{"step": "MoO2Br2* → MoO2Br* + Br*", "covered_by": "Zn*, 16 in the cell, or 14.3 a nm²", "face": "Mo(110)", "about": "Part of a network of reactions for the thermal atomic layer deposition of Mo on itself. The slab was cut from the crystal at rev-vdW-DF2's lattice (a = 3.149 Å), and is 6.7 Å thick, with its lowest 50% of atoms held. In rev-vdW-DF2's tests of this slab with Cl, CO and an adatom, a finer k-mesh than the energies' moved an energy of adsorption by up to 0.03 eV (1.5%), a wider cell (where the site was the same) by 0.02 eV (0.8%), and more held layers by 0.02 eV (0.9%), where the percentages are of those energies' mean size. ", "method": "Plane-wave PAW DFT in our DFT code. rev-vdW-DF2 made the structures and vibrations, from starts that learned potentials proposed, and r²SCAN+rVV10, optB88-vdW and RPBE are single points on those structures. optB88-vdW is close kin to rev-vdW-DF2, so their agreement shows little. RPBE has no dispersion, so it binds large fragments too weakly, to the slab and to each other. A star marks what is adsorbed. Energies are electronic, with no zero-point energy unless they say so. PET-MAD ran with D3 dispersion. The slab is Mo64, with its lowest 32 atoms held, in a cell of 1.12 nm² by 27.5 Å, with a dipole correction. Its k-mesh is 2×2 shifted for structures and 3×3 for energies, which are extrapolated from a Gaussian smearing of 0.2 eV. Each energy had a search for lower electronic states. rev-vdW-DF2's also tested for a magnet, and the other methods have spin only where it found one. In a bond or a structure the slab's atoms are marked (s) and the layer's (l), and z is from the slab's highest atom under the layer alone. Atoms count as bonded within 1.22 times the sum of their covalent radii plus 0.1 Å, and hollows of different stacking aren't told apart. Wavenumbers are with the slab held still, so by the reduced mass the stretch of a bond to one of its atoms is too low, by up to about half where that atom is much the lighter. The layer is held still too, so the stretch of a heavy atom's bond to one of its light atoms can be several times too low. The layer serves as the surface. Its atoms stay near their places in the lowest arrangement found in which all touch the slab, and none of the slab's moves by over about 1.8 Å. Each energy is taken against that layer alone. Whatever the equation names is added to the whole layer. Whether such a layer would form, or last at a process's temperature, isn't tested here. Each reactant and product is at its lowest found, in a cell of its own with the whole layer. But MoO2Br2* was sought by landing the free molecule, so a lower form may lie behind a barrier. A path may pass through such a form, and the values still count from the given one.", "the_layer_alone_in_rev-vdW-DF2": {"copies_by_their_bonds": {"Zn to 4 Mo": 16}, "contacts_of_bonding_length_between_copies": {"Zn–Zn": 32}}, "search": "The learned potential PET-MAD began 18 scans and 40 guesses with the bonds half made, and refined the lowest. Another search began from a low pose of MoO2Br2* that DFT had relaxed. DFT tried only the lowest few paths, and a lower one may exist. Moves between sites are taken to be faster than the step.", "known_errors": ["Against 15 barriers of small molecules on Ru, Rh, Ir and NiAl, derived from measurements (three are those of functionals that match molecular beams, one of them RPBE), the mean absolute error was 0.41 eV (46% of the mean size) in rev-vdW-DF2, 0.50 (55%) in r²SCAN+rVV10, 0.35 (39%) in optB88-vdW and 0.16 (18%) in RPBE. On average rev-vdW-DF2 put the 7 from the gas 0.56 eV (77%) too low, the 5 splittings on the surface 0.29 eV (31%) too low and the 3 recombinations 0.28 eV (22%) too high. In rev-vdW-DF2, 29 differences between them of over 0.2 eV (0.87 on average) were 58% off, and 86% had the right sign. So rev-vdW-DF2 missed our pass mark (0.2 eV and 25%, with differences under 50% off and 85% right in sign). RPBE met it. Trends between faces are barely tested. No measured case had a halogen, a precursor or a large ligand, or was on Mo or a silicide.", "In all 26 whole reactions that were checked against tabulated enthalpies (of metal halides, carbonyls and RuO₄), all four methods put the way from the gaseous precursor to the film too far uphill, by a mean 1.6 to 1.9 eV a molecule (47% to 57% of the mean size). Their spread doesn't show this error, and how it's shared among the steps is unknown.", "That check is of clean faces. Among spectators only two values were checked, water's binding among O on Ru and CO's barrier to burning among O on Rh (with 0.44 of a layer, against the measured 0.5), and the mean absolute error was 0.18 eV (20% of the mean size) in rev-vdW-DF2, 0.33 (37%) in r²SCAN+rVV10, 0.18 (21%) in optB88-vdW and 0.27 (30%) in RPBE. These are too few for a pass.", "A lower arrangement may exist. A fragment that is no step's reactant has seldom had such a start.", "Of 161 random states and tops on covered faces, a search twice as long from another seed found one lower by over 0.1 eV for 29 (18%), by 1.12 eV at most, and only a higher one for 25. It found one for 1 of the 2 that had none.", "In 14 random cases with no spin in the narrower cells, VASP's r²SCAN+rVV10 gave the saddles' heights over their two ends within 0.008 eV of this program's on average (1.0% of their mean size), and 0.04 eV at worst."], "outcome": "The top is a saddle that was converged on DFT's forces, with a negative curvature along its mode. DFT relaxations from its two sides gave the structures before and after it. Those could stop at 0.05 eV/Å, so either may be a shelf and no true minimum.", "top_above_the_reactants_eV": {"covered": {"rev-vdW-DF2": 0.02, "r²SCAN+rVV10": 0.01, "optB88-vdW": 0.03, "RPBE": -0.03, "range": "0.06 eV, of values near zero (0.02 eV without RPBE)"}, "clean": {"rev-vdW-DF2": 0.26, "r²SCAN+rVV10": 0.3, "optB88-vdW": 0.25, "RPBE": 0.23}}, "top_above_the_free_molecule_eV": {"covered": {"rev-vdW-DF2": -1.3, "r²SCAN+rVV10": -1.81, "optB88-vdW": -1.42, "RPBE": 0.04, "range": "1.85 eV, 162% of their mean size (0.51 eV without RPBE)", "signs": "differ, but only by RPBE's"}, "clean": {"rev-vdW-DF2": -5.18, "r²SCAN+rVV10": -5.75, "optB88-vdW": -5.12, "RPBE": -3.07}}, "rise_of_the_top_from_the_clean_face_eV": {"rev-vdW-DF2": 3.88, "r²SCAN+rVV10": 3.94, "optB88-vdW": 3.7, "RPBE": 3.11, "range": "0.83 eV, 23% of their mean size (0.24 eV without RPBE)", "signs": "agree"}, "rates": {"about": "By transition-state theory, at kT/h over the highest in free energy of the top and the two sides, with no tunnelling, diffusion or count of equivalent paths. Where two fragments meet, a constant is per site, and is to be multiplied by both coverages. The adsorbate's atoms vibrate harmonically on a rigid slab, with imaginary modes and those under 50 cm⁻¹ raised to that, which understates the entropy of what is loosely bound. They leave out the layer's own vibrations and the entropy of its arrangements. The products apart have no energy here, so no rise to them is counted.", "°C": [200, 300, 400], "forward": {"rev-vdW-DF2_zero_point_change_to_the_top_eV": -0.01, "rev-vdW-DF2_prefactor_over_the_top_at_300_°C_per_s": "3.6e+12", "log10_rate_constant_per_s": {"rev-vdW-DF2": [12.4, 12.4, 12.5], "r²SCAN+rVV10": [12.5, 12.5, 12.5], "optB88-vdW": [12.3, 12.3, 12.4], "RPBE": [13.0, 12.9, 12.9], "range": [0.7, 0.6, 0.5], "range_without_RPBE": [0.2, 0.2, 0.1]}}, "from_the_gas": {"about": "Of an ideal gas that is trapped at every collision, and then either leaves or takes this step, on 15 sites a nm².", "collisions_per_site_and_s_at_10_Pa": [4800.0, 4300.0, 4000.0], "log10_chance_per_collision": {"rev-vdW-DF2": [0.0, 0.0, 0.0], "r²SCAN+rVV10": [0.0, 0.0, 0.0], "optB88-vdW": [0.0, 0.0, 0.0], "RPBE": [-5.6, -5.4, -5.2], "range": [5.6, 5.4, 5.2], "range_without_RPBE": [0.0, 0.0, 0.0]}}}, "in_rev-vdW-DF2": {"apart": {"MoO2Br2*": "Mo to 1 Zn; Br to 1 Zn (×2); O to 1 Zn"}, "along_the_path": {"before": {"eV_against_the_top_on_the_structures_mesh": -0.09, "parting_Mo1–Br3_Å": 2.7, "bonded": "Mo to 1 Zn; Br to 1 Zn (×2); O to 1 Zn"}, "top": {"eV_against_the_top_on_the_structures_mesh": 0.0, "parting_Mo1–Br3_Å": 3.17, "bonded": "Mo to 2 Zn; Br to 1 Zn; Br to 2 Zn; O to 1 Zn"}, "after": {"eV_against_the_top_on_the_structures_mesh": -0.19, "parting_Mo1–Br3_Å": 4.24, "bonded": "Mo to 4 Zn; Br to 1 Zn; Br to 3 Zn; O to 1 Zn"}}, "at_the_top": {"bonds_to_the_slab_Å": {"Mo1–Zn(l)": [2.63, 3.15], "Br2–Zn(l)": [2.66], "Br3–Zn(l)": [2.51, 2.88], "O4–Zn(l)": [2.06]}, "own_bonds_Å": {"Mo1–Br2": 2.53, "Mo1–Br3": 3.17, "Mo1–O4": 1.76, "Mo1–O5": 1.69}, "bader_charge_e": -0.94, "bader_charges_e": {"Mo1": 1.74, "Br2": -0.47, "Br3": -0.52, "O4": -0.93, "O5": -0.76}, "work_function_eV": {"the_layer_alone": 4.59, "with_it": 5.14}, "wavenumbers_cm-1": "54i 28 38 54 72 81 107 130 146 171 208 251 323 795 959", "structure_Å": "Mo1 0.00 0.00 4.56; Br2 -0.96 -2.33 4.83; Br3 2.67 -1.70 4.47; O4 -1.47 0.90 4.22; O5 0.93 0.72 5.79; Zn(l) -1.97 0.74 2.22; Zn(l) 0.95 0.79 2.24; Zn(l) -1.06 -1.96 2.20; Zn(l) 1.66 -1.88 2.19; Zn(l) 4.44 -1.83 2.21"}}, "notes": ["Where a top lies below the reactants or the products, the barrier is only the rise to the higher of those."], "doubts": ["Some of these results are doubtful; see the notes after them."], "notes_on_the_results": {"doubts": ["On PET-MAD 97 of 112 starts of MoO2Br2* on the clean face broke up, so it may split as it lands. Its state is only the lowest that stayed whole."]}, "run_times": ["a search for a fragment's layers with the learned potential PET-MAD (89 atoms): 1,170 s on 16 vCPUs (AMD EPYC).", "anneals by molecular dynamics, and relaxations with a learned potential, and not DFT (80 atoms): 114 s on one shared H100.", "relaxations with a learned potential, and not DFT (80 atoms): 1 s on one shared H100.", "rev-vdW-DF2 relaxation of a slab in our DFT code (80 atoms): 41 s on 16 vCPUs (AMD EPYC).", "rev-vdW-DF2 single point on a slab in our DFT code, with a search for lower electronic states, 4 runs (80 to 85 atoms): 30 to 527 s each on 16 vCPUs (AMD EPYC).", "a search for a fragment's poses with the learned potential PET-MAD (85 atoms): 899 s on 16 vCPUs (Intel Xeon).", "a search for a step's saddles with the learned potential PET-MAD, 2 runs (85 atoms): 2,364 to 2,524 s each on 16 vCPUs (AMD EPYC, Intel Xeon).", "rev-vdW-DF2 search for a saddle and its ends in our DFT code, with the learned potential PET-MAD choosing the steps, 2 runs (85 atoms): 2,318 to 14,884 s each on 16 vCPUs (Intel Xeon).", "r²SCAN+rVV10 single point on a slab in our DFT code, with a search for lower electronic states, 2 runs (80 to 85 atoms): 264 to 274 s each on 16 vCPUs (AMD EPYC, Intel Xeon).", "optB88-vdW single point on a slab in our DFT code, with a search for lower electronic states, 2 runs (80 to 85 atoms): 66 to 99 s each on 16 vCPUs (AMD EPYC, Intel Xeon).", "RPBE single point on a slab in our DFT code, with a search for lower electronic states, 2 runs (80 to 85 atoms): 57 to 69 s each on 16 vCPUs (AMD EPYC).", "rev-vdW-DF2 force constants of an adsorbate by finite differences in our DFT code (85 atoms): 623 s on 16 vCPUs (Intel Xeon)."]}